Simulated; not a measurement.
{"formula": "Na2BaPtH8", "space_group": "P-3m1", "property": "relaxed structure and formation energy", "method": {"name": "r²SCAN", "program": "dft", "known_error": "On compounds other than oxides and halides in our tests, it missed measured formation enthalpies by 0.06 eV per atom and volumes by 1.6% on average. Its competing phases and elements may have used any of our builds. Put on one zero, their energies agreed within 0.13 meV per atom in nine of ten, but about one magnetic run in fifty ended in another state."}, "notes": ["A learned potential took the relaxation's first steps, and DFT finished it. No distortion of lower symmetry was looked for, except any that an order of spins or orbitals brings, so the crystal may be unstable against one.", "The values with spin–orbit coupling rest on a further run, with no atom moved. All the others leave it out.", "The hull is built from a list of measured and predicted phases of these elements, in the same method. Most of those were relaxed by a learned potential and then loosely by DFT, which in a few left the potential's cell as it was.", "In our tests the cohesive energies of 22 transition metals missed by 0.4 eV per atom on average, and a compound carries its elements' errors in proportion.", "The formation energy leaves out zero-point energy, which matters with so much hydrogen.", "A label such as H1 counts that element's sites, in the structure's order.", "The formation energy is relative to bcc Na, bcc Ba, fcc Pt and H₂ molecules.", "Our list of phases has no other structure of this formula, so none was compared.", "The gap in r²SCAN is typically 20 to 30% too narrow, by our tests."], "structure": {"cell": {"a": 4.943, "c": 7.419}, "sites": [["Na", "2d", "1/3", "2/3", 0.3612], ["Ba", "1a", 0, 0, 0], ["Pt", "1b", 0, 0, 0.5], ["H", "2d", "1/3", "2/3", 0.0689], ["H", "6i", 0.1545, 0.8455, 0.6297]], "relaxed_in": "r²SCAN", "before_relaxation": {"source": "a calculated one from the Alexandria database", "space_group": "P-3m1", "cell": {"a": 4.933, "c": 7.352}, "sites": [["Na", "2d", "1/3", "2/3", 0.3553], ["Ba", "1a", 0, 0, 0], ["Pt", "1b", 0, 0, 0.5], ["H", "2d", "1/3", "2/3", 0.0612], ["H", "6i", 0.1565, 0.8435, 0.6318]]}}, "values": {"formation_energy_eV_per_atom": -0.453, "energy_above_hull_meV_per_atom": 33, "cohesive_energy_eV_per_atom": 2.83, "band_gap_eV": 1.53, "gap_is_direct": false, "least_direct_gap_eV": 2.5, "density_g_per_cm3": 4.09, "volume_Å3_per_atom": 13.08, "magnetic_order": "none", "formation_energy_with_spin_orbit_eV_per_atom": -0.455, "band_gap_with_spin_orbit_eV": 1.55, "least_direct_gap_with_spin_orbit_eV": 2.52, "dimensions_of_bonding": 3, "is_polar": false, "nearest_neighbours_Å": {"Pt–H": 1.64, "Na–H": 2.17, "Ba–H": 2.9}, "neighbours": {"Na": "10 H (1 at 2.17, 6 at 2.47 and 3 at 2.51 Å)", "Ba": "12 H (6 at 2.90 and 6 at 3.05 Å) [distorted BaH₁₂ icosahedron]", "Pt": "6 H at 1.64 Å [PtH₆ octahedron]", "H1": "1 Na at 2.17 Å and 3 Ba at 2.90 Å", "H2": "1 Pt at 1.64 Å, 3 Na (2 at 2.47 and 1 at 2.51 Å) and 1 Ba at 3.05 Å"}, "shortest_distances_of_other_pairs_Å": {"Na–Pt": 3.03, "Na–Na": 3.52, "Ba–Pt": 3.71, "Na–Ba": 3.91}, "lowest_mixture_of_other_formulas": [{"formula": "Na2PtH6", "space_group": "Fm-3m", "share_of_atoms": 0.75, "formation_energy_eV_per_atom": -0.436, "structure_is_from": "the Materials Project"}, {"formula": "BaH2", "space_group": "Pnma", "share_of_atoms": 0.25, "formation_energy_eV_per_atom": -0.637, "structure_is_from": "the Materials Project"}], "energy_above_that_mixture_meV_per_atom": 33}, "notes_on_the_results": {"notes": ["Through its 10 H, Na shares faces with 3 Na, 3 Ba and 3 Pt, and corners with 6 Na and 3 Ba. Through its 12 H, Ba shares faces with 6 Na and 2 Pt, edges with 6 Ba, and corners with 6 Na. Through its 6 H, Pt shares faces with 6 Na and 2 Ba.", "No moments survive from a start with parallel spins.", "The band gap is indirect, from Γ to M. The least direct gap lies at M."]}, "run_times": {"relaxation_and_ground_state": ["The learned potential PET-MAD, first guess at the structure, which DFT may not use (12 atoms): 18 s on 4 vCPUs (AMD EPYC).", "r²SCAN single point, 3 runs (12 atoms): from 6 s (48 k-points) to 12 s (288 k-points) on 4 vCPUs (Intel Xeon), summing to 28 s.", "r²SCAN relaxation (12 atoms, 75 k-points, 6 steps): 17 s on 4 vCPUs (Intel Xeon).", "r²SCAN single point with band energies, 3 runs (12 atoms, 75 k-points): from 9 s (bands at 68 k-points) to 10 s (bands at 37 k-points) on 4 vCPUs (Intel Xeon), summing to 28 s.", "r²SCAN+SOC single point with band energies (12 atoms, 48 k-points, bands at 9 k-points): 17 s on 4 vCPUs (Intel Xeon).", "Together these used 7.2 vCPU-minutes."]}}